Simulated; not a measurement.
{"formula": "Sr2SBr2", "space_group": "P-3m1", "property": "effective masses", "method": {"name": "r²SCAN+rVV10 without spin–orbit coupling or phonons, as the bare bands' conductivity masses, averaged over each edge's carriers at 300 K", "program": "The DFT code and BoltzTraP2 26.3.1", "known_error": "In our tests against HSE06 with spin–orbit coupling, r²SCAN's mean masses were 8% off for the electrons of 12 semiconductors and 13% off for the holes of nine, which were mostly too light."}, "notes": ["A carrier's mass is the harmonic mean over directions.", "The distance to the next band is the least at one k-point, among the states within 0.1 eV of the edge.", "The remaining notes are on the crystal's structure and ground state.", "The gap in r²SCAN+rVV10 is typically 20 to 30% too narrow, by our tests."], "values": {"electron_mass_mₑ": 0.62, "electron_masses_by_direction_mₑ": {"in the ab plane": 0.53, "along c": 0.94}, "electron_density_of_states_mass_mₑ": 1.5, "effective_density_of_conduction_states_at_300_K_per_cm3": 4.4e+19, "conduction_bottom_at": "M", "distance_to_the_next_conduction_band_eV": 1.98, "hole_mass_mₑ": 1.4, "hole_masses_by_direction_mₑ": {"in the ab plane": 2.0, "along c": 0.84}, "hole_density_of_states_mass_mₑ": 1.4, "effective_density_of_valence_states_at_300_K_per_cm3": 4e+19, "valence_top_at": "Γ", "distance_to_the_next_valence_band_eV": 0.05}, "structure": {"cell": {"a": 4.389, "c": 9.689}, "sites": [["Sr", "2d", "1/3", "2/3", 0.1756], ["S", "1a", 0, 0, 0], ["Br", "2d", "1/3", "2/3", 0.6556]], "relaxed_in": "r²SCAN+rVV10", "starting_structure": "a calculated one from the Alexandria database"}, "ground_state": {"method": "r²SCAN+rVV10", "program": "dft", "energy_above_hull_meV_per_atom": 49, "magnetic_order": "none"}, "notes_on_the_results": {"notes": ["The remaining notes are on the crystal's structure and ground state.", "The crystal's relaxation began in space group C2/m with 5 atoms in the primitive cell, and ended within 0.03 Å of the higher symmetry of space group P-3m1."]}, "run_times": {"this_property": ["r²SCAN+rVV10 single point with band energies (5 atoms, 72 k-points, bands at 105 k-points): 14 s on 4 vCPUs (Intel Xeon).", "r²SCAN+rVV10 single point with band energies, 4 runs (5 atoms, 72 k-points): from 6 s (bands at 265 k-points) to 12 s (bands at 301 k-points) on 16 vCPUs (Intel Xeon), summing to 30 s.", "BoltzTraP2, band interpolation and Boltzmann transport (5 atoms, 4 bands, 631 irreducible k-points): 8 s on 4 vCPUs (AMD EPYC).", "Together these used 9.5 vCPU-minutes."]}}